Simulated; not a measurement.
{"formula": "RaVSi2O7", "space_group": "I4/mmm", "property": "magnetic ordering temperature, exchange couplings and magnons", "method": {"name": "r²SCAN+U (U = 1 eV on V) fit to collinear orders' energies, with a classical Monte Carlo", "program": "The DFT code and UppASD 6.0.2", "known_error": "On oxides and fluorides with a U it was mostly too low, and came within a quarter of the measured ordering temperature for 7 of 9 in our first test but only 1 of 11 in a second, where it gave 0.1 to 2 times the measured one, and it was far too high for a ferromagnetic iodide."}, "notes": ["The couplings are from the energies of collinear orders, with the relaxed crystal held. 10 runs were made, in cells of up to 44 atoms. The k-meshes have 16 to 32 points.", "The Curie–Weiss temperature is much rougher than an ordering temperature, and can have the wrong sign where couplings compete.", "A coupling's neighbours are the number of such pairs that an atom of its first site has, on average.", "With the same couplings, quantum spins S would have mean-field and Curie–Weiss temperatures (S + 1)/S times as large as these classical ones.", "With a U the couplings and magnons may still be too strong. Classical spins order too low, which can hide that in the temperature.", "The values leave out spin–orbit coupling.", "The remaining notes are on the crystal's structure and ground state.", "Nearly all the compounds of Ra from which the hull is built are copies of like elements' compounds, so a missing competing phase is likelier than usual.", "r²SCAN+U can choose the wrong magnetic order, or give one to a crystal that really has none.", "A U can give moments to a compound with one d electron that really has none, as it does the metal SrVO₃, and VO₂, whose ions really pair."], "structure": {"cell": {"a": 7.107, "c": 11.582}, "sites": [["Ra", "4d", 0, 0.5, 0.25], ["V", "4e", 0, 0, 0.3421], ["Si", "8h", 0.2245, 0.2245, 0], ["O", "4e", 0, 0, 0.2034], ["O", "8i", 0.2694, 0, 0], ["O", "16m", 0.1889, 0.1889, 0.3829]], "relaxed_in": "r²SCAN+U (U = 1 eV on V)", "starting_structure": "a guess, made by putting other elements into another crystal's structure, with its cell estimated from like compounds, by learned potentials and a fit to DFT's volumes"}, "values": {"neel_temperature_K": null, "mean_field_temperature_K": null, "curie_weiss_temperature_K": -6.9, "model_keeps_the_order": true, "magnon_bandwidth_meV": null, "mean_spins_with_what_they_induce_μB": {"V": 1.0}, "chief_couplings": [{"pair": "V–V", "distance_Å": 3.66, "neighbours": 1, "spins": "opposed", "J_meV": -1.75}, {"pair": "V–V", "distance_Å": 5.46, "neighbours": 4, "spins": "opposed", "J_meV": -0.01}]}, "ground_state": {"method": "r²SCAN+U", "program": "dft", "energy_above_hull_meV_per_atom": 0, "magnetic_order": "antiferromagnetic"}, "notes_on_the_results": {"notes": ["They are fitted to E = −Σ J e·e over pairs of unit vectors, so a positive J favours parallel spins. There are 3 couplings, out to 7.1 Å, which take in those of longer bonds. Of the couplings, 1 is too small to tell from none, and taken as none. The fit misses the energies by 0.02 meV per spin, where those energies span 1.8 meV per spin.", "All of one atom's couplings add up to: V +1.79 meV. In such a sum each counts as positive where it favours this order. In the model, parallel spins lie 1.8 meV per spin above this order, with the structure held.", "In the model this order is stable against every small turn, so no spiral, canting or other order lies lower.", "In a classical Monte Carlo (UppASD) it is disordered even at a twenty-fifth of the 6.9 K of mean field, so no ordering temperature or magnons are given. Its couplings of over a twentieth of the strongest join the spins only into small groups.", "The remaining notes are on the crystal's structure and ground state.", "The crystal's relaxation began in space group I4/m with 22 atoms in the primitive cell, and ended within 0.03 Å of the higher symmetry of space group I4/mmm."]}, "run_times": {"this_property": ["r²SCAN+U single point, 5 runs (spin-polarised): from 69 s (22 atoms, 32 k-points) to 2.8 min (44 atoms, 16 k-points) on 4 vCPUs (Intel Xeon), summing to 9.7 min.", "r²SCAN+U single point, 5 runs (44 atoms, spin-polarised): from 30 s (16 k-points) to 55 s (25 k-points) on 16 vCPUs (Intel Xeon), summing to 3.3 min.", "UppASD, classical Heisenberg Monte Carlo temperature scan with the model's ground state and spin waves (2 spins and 5 couplings per cell, supercells of some thousands of spins): 5 s on 16 vCPUs (Intel Xeon).", "Together these used 93 vCPU-minutes."]}}